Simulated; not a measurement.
{"formula": "Sc4HfAl2", "space_group": "R-3m", "property": "magnetic ordering temperature, exchange couplings and magnons", "method": {"name": "r²SCAN linear response, with a classical Monte Carlo", "program": "The DFT code and UppASD 6.0.2"}, "notes": ["The spins are turned slightly, with all the electrons free to relax, and the energy is mapped on E = −Σ J e·e over pairs of unit vectors, so a positive J favours parallel spins.", "The Curie–Weiss temperature is much rougher than an ordering temperature, and can have the wrong sign where couplings compete.", "A coupling's neighbours are the number of such pairs that an atom of its first site has, on average.", "An element's sites are numbered as they come in the structure.", "The values leave out spin–orbit coupling."], "caution": "Some of these results are doubtful; see the notes after them.", "values": {"neel_temperature_K": 109, "mean_field_temperature_K": 174, "curie_weiss_temperature_K": 80, "model_keeps_the_order": true, "magnon_bandwidth_meV": 308, "fastest_magnon_speed_km_per_s": null, "mean_spins_with_what_they_induce_μB": {"Sc1": 0.58}, "chief_couplings": [{"pair": "Sc1–Sc1", "distance_Å": 3.13, "neighbours": 3, "spins": "parallel", "J_meV": 11.5}, {"pair": "Sc1–Sc1", "distance_Å": 4.85, "neighbours": 6, "spins": "parallel", "J_meV": -0.8}, {"pair": "Sc1–Sc1", "distance_Å": 5.96, "neighbours": 1, "spins": "opposed", "J_meV": -9.1}, {"pair": "Sc1–Sc1", "distance_Å": 7.54, "neighbours": 6, "spins": "parallel", "J_meV": 0.7}, {"pair": "Sc1–Sc1", "distance_Å": 7.69, "neighbours": 6, "spins": "opposed", "J_meV": -1.3}, {"pair": "Sc1–Sc1", "distance_Å": 8.41, "neighbours": 6, "spins": "parallel", "J_meV": -0.43}]}, "structure": {"cell": {"a": 4.853, "c": 22.09}, "sites": [["Sc", "6c", 0, 0, 0.1349], ["Sc", "6c", 0, 0, 0.407], ["Hf", "3a", 0, 0, 0], ["Al", "6c", 0, 0, 0.2713]], "relaxed_in": "r²SCAN", "starting_structure": "a calculated one from the Alexandria database"}, "ground_state": {"method": "r²SCAN", "program": "dft", "energy_above_hull_meV_per_atom": 88, "magnetic_order": "antiferromagnetic"}, "notes_on_the_results": {"notes": ["In this calculation it is a metal. The moment on Sc2 (0.16 μB) counts as induced, and not as a spin. Induced moments are by Hirshfeld's partitioning.", "All of one atom's couplings add up to: Sc1 +44.9 meV. In such a sum each counts as positive where it favours this order. The model fades them out between 12 and 24 Å, and each sum is of the faded ones, though the chief couplings are given whole. In the model, parallel spins lie 12 meV per spin above this order, with the structure held.", "In the model this order is stable against every small turn, so no spiral, canting or other order lies lower.", "Moments this small change their size as they turn, which the model leaves out, so the temperatures may be wrong by a factor of two or more.", "The magnons are from linear spin-wave theory without anisotropy. The long waves' speed in the slowest direction couldn't be settled. The higher magnons would be broadened by the electrons' spin flips. The model holds these small moments at a fixed size, so its magnons may be far off.", "The response is on a k-mesh of 392 points, with a smearing of 0.1 eV.", "A metal's distant couplings converge slowly. In our test on 142 metals of up to 16 atoms, by the force theorem, a k-mesh 1.5 times as fine, with the couplings faded out by 36 Å, changed the mean-field temperature by a median 1%. It changed those stiffnesses and magnon speeds that we would give as values by a median 3%, and one in ten by over 14%, and it reversed the order's stability against small turns in 9 of the metals.", "The state that began with all its spins parallel has lost its moments, and lies 5.5 meV per spin above this order in r²SCAN, which is far less than parallel spins do in the model. The long magnons' speed rests on that energy, so the model's, 43 km/s, isn't given as a value.", "The remaining notes are on the crystal's structure and ground state.", "Only some starts reach its moments, and DFT often gives such a metal moments that the real one lacks, so this one's may not be real."]}, "run_times": {"this_property": ["r²SCAN single point (14 atoms, 64 k-points, spin-polarised, light settings): 22 s on 4 vCPUs (Intel Xeon).", "r²SCAN single point with exchange couplings (14 atoms, 392 k-points, spin-polarised): 11 min on 16 vCPUs (Intel Xeon).", "UppASD, classical Heisenberg Monte Carlo temperature scan with the model's ground state and spin waves (4 spins and 1,532 couplings per cell, supercells of some thousands of spins): 7.0 min on 2 vCPUs (AMD EPYC).", "Together these used 3.3 vCPU-hours."]}}